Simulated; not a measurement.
{"formula": "Ba4Mn3HfO12", "space_group": "R-3m", "property": "effective masses", "method": {"name": "r²SCAN+U without spin–orbit coupling or phonons, as the bare bands' conductivity masses, averaged over each edge's carriers at 300 K", "program": "The DFT code and BoltzTraP2 26.3.1"}, "notes": ["A carrier's mass is the harmonic mean over directions.", "The distance to the next band is the least at one k-point, among the states within 0.1 eV of the edge.", "The moments are held in their order, which a real crystal may have lost at 300 K. Another order, even of nearly the same energy, can halve or double a heavy mass.", "Values are capped at 50 mₑ. A heavier mass is only rough, and the interpolation's noise can make it far too light.", "These masses can depend strongly on the U, and with the same U two codes differed by a quarter in one of our tests. Real carriers in such a crystal may hop as small polarons, which are left out.", "The remaining notes are on the crystal's structure and ground state.", "In our tests on oxides, the gap in r²SCAN with a U missed measured ones by 0.5 eV on average, and was about as often too wide as too narrow.", "r²SCAN+U can choose the wrong magnetic order, or give one to a crystal that really has none."], "caution": "Some of these results are doubtful; see the notes after them.", "structure": {"cell": {"a": 5.732, "c": 28.128}, "sites": [["Ba", "6c", 0, 0, 0.2145], ["Ba", "6c", 0, 0, 0.3708], ["Mn", "3a", 0, 0, 0], ["Mn", "6c", 0, 0, 0.0889], ["Hf", "3b", 0, 0, 0.5], ["O", "18h", 0.1466, 0.8534, 0.9568], ["O", "18h", 0.1614, 0.8386, 0.1247]], "relaxed_in": "r²SCAN+U (U = 1.7 eV on Mn)", "starting_structure": "a guess, made by putting other elements into another crystal's structure, and relaxing or resizing it with learned potentials"}, "values": {"electron_mass_mₑ": 40, "electron_masses_by_direction_mₑ": {"in the ab plane": 26, "along c": "over 50"}, "electron_density_of_states_mass_mₑ": 16, "effective_density_of_conduction_states_at_300_K_per_cm3": 1.6e+21, "distance_to_the_next_conduction_band_of_its_spin_eV": 0.0, "hole_mass_mₑ": 3.0, "hole_masses_by_direction_mₑ": {"in the ab plane": 2.6, "along c": 4.1}, "hole_density_of_states_mass_mₑ": 2.4, "effective_density_of_valence_states_at_300_K_per_cm3": 9.6e+19, "distance_to_the_next_valence_band_of_its_spin_eV": 0.02}, "ground_state": {"method": "r²SCAN+U", "program": "dft", "energy_above_hull_meV_per_atom": 0, "magnetic_order": "antiferromagnetic"}, "notes_on_the_results": {"notes": ["Electrons: 26.5 mₑ in the ab plane and over 3000 along c, with a harmonic mean of 39.6. Their density-of-states mass, with all bands and valleys, is 16.1 mₑ. At the edge's own wavevector, the next band of its spin lies 0.10 eV higher. Among the states within 0.1 eV of the edge, that vertical distance falls to zero.", "The magnetic cell is twice as large as the crystal's primitive cell. That folds the bands, so the next band can be the same one, brought from another wavevector."], "on_the_method": {"known_error": "We have no test on magnets or on bands as narrow as its electrons', whose masses depend strongly on the functional and the U, and whose real carriers often hop as small polarons."}}, "run_times": {"this_property": ["r²SCAN+U single point with band energies, 7 runs (40 atoms, 100 k-points, spin-polarised): from 34 s (bands at 16 k-points) to 2.8 min (bands at 160 k-points) on 16 vCPUs (AMD EPYC), summing to 13 min.", "BoltzTraP2, band interpolation and Boltzmann transport (40 atoms, 40 bands, 79 irreducible k-points): 7 s on 4 vCPUs (AMD EPYC).", "Together these used 3.5 vCPU-hours."]}}